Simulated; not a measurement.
{"formula": "Nb2V4Fe3N3", "space_group": "C2/c", "property": "altermagnetism and spin splitting", "method": {"name": "r²SCAN", "program": "dft", "known_error": "Its classing of a given order agreed with a second analysis for all 137 antiferromagnets in our tests, so it is as sure as the calculated order and structure."}, "notes": ["The remaining notes are on the crystal's structure and ground state.", "r²SCAN can give a metal moments that are too large, or that the real one lacks, and can choose the wrong order."], "structure": {"cell": {"a": 8.737, "b": 5.017, "c": 12.907, "beta": 103.09}, "sites": [["Nb", "8f", 0.0407, 0.0833, 0.8756], ["V", "8f", 0.1084, 0.409, 0.0809], ["V", "8f", 0.2275, 0.417, 0.419], ["Fe", "4e", 0, 0.4146, 0.25], ["Fe", "8f", 0.2499, 0.334, 0.7497], ["N", "4c", 0.25, 0.25, 0], ["N", "8f", 0.0799, 0.2401, 0.4999]], "relaxed_in": "r²SCAN", "starting_structure": "a calculated one from the Open Quantum Materials Database"}, "values": {"is_altermagnet": false, "largest_spin_moment_within_a_sphere_μB": 2.76, "best_other_order_less_best_altermagnet_meV_per_magnetic_atom": -142}, "ground_state": {"method": "r²SCAN", "program": "dft", "energy_above_hull_meV_per_atom": 98, "magnetic_order": "antiferromagnetic"}, "notes_on_the_results": {"notes": ["In the calculated order, spins are parallel out to 5.04 Å, and opposed in all of the Fe1–Fe2 pairs at 6.34 Å and in all of the Fe2–Fe2 pairs at 6.51 Å. An element's sites are numbered as they come in the structure. The real crystal's pattern can be another.", "It isn't an altermagnet, since an inversion takes one spin's atoms to the other's, which makes the two spins' bands the same at every k-point. Of the orders that were searched, the best altermagnet lies 142 meV per Fe higher. That compares the best order of each sort on the structure and k-points of the search's rougher runs, and so leaves out what each gains by relaxing."]}}